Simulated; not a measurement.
{"formula": "MgPd3Sn3", "space_group": "R-3", "property": "optical response and colour of a metal", "method": {"name": "r²SCAN", "program": "dft", "known_error": "In our tests on 21 metals, its reflectance near 633 nm missed the measured one by 4 percentage points in the median, but by 19 to 28 in copper, TiN and AuAl₂, and in an earlier test by 38 in VN."}, "notes": ["The spectrum is that of independent particles, without local fields or spin–orbit coupling. The free electrons' damping isn't calculated, but taken as 0.1 eV. The transitions between bands are smeared by 0.1 eV, and their lifetimes, which would smooth peaks and dips, are left out.", "A reflectance is a flat surface's at normal incidence, and the colour is that of its mirror reflection in daylight. They and ε are means over polarisations. The film is free-standing and has that mean ε, and the sunlight is AM1.5G. The sphere is far smaller than the wavelength, and a value for a range is a mean over photon energy.", "The lowest plasmon is taken as the first energy at which ε₁ rises through zero with an ε₂ under 2, or under 5 if that zero is sharp. The strongest peak of energy loss can lie far higher. Over 8 eV ε₁ often grazes zero, so the plasmon can be many eV wide, and another zero could have counted. Its energy hasn't been tested against measurement."], "values": {"unscreened_plasma_energy_of_free_electrons_eV": 4.95, "least_unscreened_plasma_energy_over_polarisations_eV": 4.56, "polarisation_of_plasmon_and_onset": "along c", "lowest_plasmon_eV": 12.78, "interband_onset_eV": null, "reflectance_percent": {"450 nm": 60, "550 nm": 54, "633 nm": 52, "650 nm": 52}, "permittivity_at_633_nm": {"ε1": 3.6, "ε2": 21}, "interband_ε2": {"0.5 eV": 19, "0.75 eV": 11, "1 eV": 9.4, "1.25 eV": 13, "1.5 eV": 18, "2 eV": 20, "3 eV": 10, "5 eV": 7.9}, "colour_CIELAB": {"L*": 79, "a*": -2, "b*": -5, "C*": 5}, "sunlight_absorbed_by_an_opaque_piece_percent": 43, "daylight_through_a_10_nm_film_percent": 19, "width_of_hyperbolic_range_eV": 0.0, "absorption_of_a_small_sphere_in_water_um2_per_um3": {"400 to 700 nm": 15, "700 to 1350 nm": 7.3}, "mean_interband_ε2_from_800_to_2500_nm": 13}, "structure": {"cell": {"a": 7.878, "c": 16.112}, "sites": [["Mg", "6c", 0, 0, 0.1676], ["Pd", "18f", 0.0017, 0.3427, 0.4458], ["Sn", "18f", 0.0048, 0.3195, 0.6119]], "relaxed_in": "r²SCAN", "starting_structure": "a calculated one from the Alexandria database"}, "ground_state": {"method": "r²SCAN", "program": "dft", "energy_above_hull_meV_per_atom": 45, "magnetic_order": "none"}, "notes_on_the_results": {"notes": ["The free electrons' plasma energy is 4.95 eV (4.6 across c and 5.6 along c). The plasmon is given for light polarised along c, where the crystal conducts best. That polarisation's ε₁ first rises through zero at 1.21 eV, but with an ε₂ of 13 that is too damped to count as a plasmon. The lowest zero that is sharp, or has little loss, is the plasmon at 12.78 eV.", "Up to 8 eV, the mean ε₂ of the transitions between bands has a local peak of 24 at 2.3 eV. For light polarised along c, the ε₂ of the transitions between bands is already over 1 at 0.3 eV, the lowest energy that is looked at, so no onset is given. A clear window, in which it stays under 1 just above the plasmon, is looked for only where the plasmon lies under 5 eV.", "At 633 nm, depending on the polarisation, it reflects 50% across c and 55% along c, a contrast of 5 points.", "Between 0.5 and 5 eV, a small sphere of it in water absorbs with its most prominent peak at 1.12 eV, where its cross-section for each volume is 9.5 μm² per μm³ and ε is −5.6 + 11i for the polarisation that absorbs most. By 5 eV that cross-section has risen further, to 57. The sphere's plasmon needs ε₁ near −3.5 and a small ε₂.", "From 3.77 eV to 5.09 eV, ε₁ is negative for one polarisation and positive for another, and that is the widest of several such stretches. But to count as hyperbolic it has to be larger in size than ε₂ in both, and no such range is 0.05 eV wide. Within that stretch it comes nearest at 4.76 eV, where ε is 0.95 + 7.2i across c and −1.1 + 6.9i along c."]}, "run_times": {"this_property": ["r²SCAN single point with independent-particle optics (14 atoms, 6×6×6 k-mesh, 220 bands, k·p interpolation between the k-points): 96 s on 16 vCPUs (Intel Xeon)."]}}